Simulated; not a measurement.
{"formula": "KZn(HSO4)(SO4)·2H2O", "space_group": "P1", "property": "refractive index and optical absorption", "method": {"name": "r²SCAN by independent particles, moved to HSE06's gap, without excitons, local fields, phonons or spin–orbit coupling", "program": "dft", "known_error": "In our tests on 54 crystals with direct gaps over 1.2 eV, it missed the refractive index measured below the gap by 3% on average, while Abbe numbers were about a quarter too high, and absorption near the edge was often only half the measured."}, "notes": ["The onsets share the error of HSE06's gap. In our tests on 19 crystals other than halides to which it gave over 6 eV, HSE06 missed the measured gap, mostly an edge of absorption, by 0.65 eV on average, and was usually too narrow.", "The remaining notes are on the crystal's structure and ground state.", "The gap in r²SCAN is typically 20 to 30% too narrow, by our tests."], "structure": {"cell": {"a": 4.555, "b": 5.8, "c": 8.163, "alpha": 103.12, "beta": 98.85, "gamma": 95.93}, "sites": [["K", "1a", 0.017, 0.0041, -0.0001], ["Zn", "1a", 0.0077, 0.0055, 0.5097], ["H", "1a", 0.062, 0.6601, 0.6728], ["H", "1a", 0.3843, 0.7259, 0.6344], ["H", "1a", 0.4989, 0.5302, 0.0179], ["H", "1a", 0.619, 0.2652, 0.3902], ["H", "1a", 0.9276, 0.3368, 0.3392], ["S", "1a", 0.3915, 0.6815, 0.2663], ["S", "1a", 0.6091, 0.3158, 0.7465], ["O", "1a", 0.2005, 0.7886, 0.6537], ["O", "1a", 0.2157, 0.8799, 0.2995], ["O", "1a", 0.2163, 0.4465, 0.2349], ["O", "1a", 0.3573, 0.2842, 0.6], ["O", "1a", 0.4996, 0.7006, 0.0978], ["O", "1a", 0.4944, 0.2997, 0.9054], ["O", "1a", 0.6548, 0.7125, 0.402], ["O", "1a", 0.7862, 0.5517, 0.7728], ["O", "1a", 0.7915, 0.1189, 0.7094], ["O", "1a", 0.7955, 0.2034, 0.3554]], "relaxed_in": "r²SCAN", "starting_structure": "a calculated one from the Materials Project"}, "values": {"refractive_index_at_long_wavelengths": 1.55, "electronic_permittivity": 2.41, "refractive_index_at_589_nm": 1.56, "refractive_index_at_589_nm_by_polarisation": {"at 49° from c": 1.55, "at 38° from a": 1.57, "at 31° from b": 1.57}, "birefringence_at_long_wavelengths": 0.026, "birefringence_at_589_nm": 0.027, "abbe_number": 84, "onset_of_direct_absorption_at_1_per_μm_eV": 8.22, "onset_above_band_gap_eV": 1.24, "onset_of_direct_absorption_at_10_per_μm_eV": 8.95, "direct_absorption_at_589_nm_per_μm": 0, "efficiency_of_an_ideal_solar_cell_0.5_μm_thick_by_direct_absorption_percent": 0.0}, "ground_state": {"method": "r²SCAN", "program": "dft", "energy_above_hull_meV_per_atom": 3, "magnetic_order": "none"}, "notes_on_the_results": {"notes": ["Every transition is moved up by 1.28 eV, which makes the least direct gap 7.08 eV, as in HSE06. The band gap in HSE06 is 6.97 eV, and without phonons nothing is absorbed between the two.", "The transition across r²SCAN's least direct gap, at Γ, is forbidden or nearly so: its Kane energy 2|p|²/m is under 0.01 eV. The first transition at that point whose mean Kane energy is 1 eV or more lies 1.50 eV higher.", "Direct absorption that is under 1 per μm, but can still matter in a thick piece, begins at the least direct gap of 7.08 eV.", "Some polarisation reaches 1 per μm at 8.08 eV, and at 8.43 eV all of them do, a spread of 0.35 eV. The first polarisation lies at 31° from a and the last at 39° from b, 79° apart.", "Up to 14 eV, the mean ε₂, smoothed by 0.1 eV, has a peak of 3.1 at 11.3 eV."]}, "run_times": {"this_property": ["HSE06 single point with band energies (19 atoms, 24 k-points, bands at 5 k-points): 23 s on 16 vCPUs (Intel Xeon).", "r²SCAN single point with independent-particle optics (19 atoms, 84 k-points, 101 bands, k·p interpolation between the k-points): 15 s on 16 vCPUs (AMD EPYC).", "r²SCAN single point with independent-particle optics (19 atoms, 84 k-points, 1 k-point for the optics, 35 empty bands): 9 s on 16 vCPUs (AMD EPYC).", "Together these used 13 vCPU-minutes."]}}